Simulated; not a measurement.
{"formula": "Fe6Rh5Pt", "space_group": "P2/m", "property": "relaxed structure and formation energy", "method": {"name": "r²SCAN", "program": "dft", "known_error": "On magnetic metals in our tests, it missed measured formation enthalpies by 0.08 eV per atom and volumes by 2% on average. Its competing phases and elements may have used any of our builds. Put on one zero, their energies agreed within 0.13 meV per atom in nine of ten, but about one magnetic run in fifty ended in another state."}, "notes": ["A learned potential took the relaxation's first steps, and DFT finished it. No distortion of lower symmetry was looked for, except any that an order of spins or orbitals brings, so the crystal may be unstable against one.", "The values with spin–orbit coupling rest on a further run, with no atom moved and the spins started along c. All the others leave it out.", "The hull is built from a list of measured and predicted phases of these elements, in the same method. Most of those were relaxed by a learned potential and then loosely by DFT, which in a few left the potential's cell as it was.", "In our tests the cohesive energies of 22 transition metals missed by 0.4 eV per atom on average, and a compound carries its elements' errors in proportion.", "The states at the Fermi level are averaged over about 0.1 eV.", "A label such as Fe1 counts that element's sites, in the structure's order.", "The formation energy is relative to ferromagnetic bcc Fe, fcc Rh and fcc Pt.", "Our list of phases has no other structure of this formula, so none was compared.", "r²SCAN puts the magnetic metals Cr, Fe and Co too low in energy beside many of their compounds, so one that has been made can seem unstable, most of all where that element is among its competing phases. In our tests, the formation energies of CoSb, Co₂P, Zr₂Co, HfCo₂, FeGe, FeSi and Cr₃Si lay about 0.1 to 0.2 eV per atom above measured ones, but those of Pt's alloys with Cr or Fe (CrPt₃, FePt, FePt₃ and Fe₃Pt) lay about as far below.", "The magnetic orders were compared without spin–orbit coupling, which is strong on Rh, and can change which is lowest.", "r²SCAN can give a metal moments that are too large, or that the real one lacks, and can choose the wrong order."], "values": {"formation_energy_eV_per_atom": -0.221, "energy_above_hull_meV_per_atom": 31, "cohesive_energy_eV_per_atom": 5.29, "band_gap_eV": 0.0, "states_at_fermi_level_per_eV_per_atom": 0.72, "unenhanced_sommerfeld_coefficient_mJ_per_K2_per_mol_of_atoms": 1.71, "density_g_per_cm3": 10.68, "volume_Å3_per_atom": 13.53, "magnetic_order": "ferromagnetic", "kind_of_order_is_decided_in_this_method": true, "net_moment_μB_per_formula_unit": 25.63, "formation_energy_with_spin_orbit_eV_per_atom": -0.217, "band_gap_with_spin_orbit_eV": 0.0, "states_at_fermi_level_with_spin_orbit_per_eV_per_atom": 0.75, "dimensions_of_bonding": 3, "is_polar": false, "nearest_neighbours_Å": {"Fe–Rh": 2.58, "Fe–Pt": 2.61}, "neighbours": {"Fe1": "6 Rh (2 at 2.60, 2 at 2.61 and 2 at 2.63 Å), 2 Pt at 2.61 Å and 4 Fe (2 at 2.89, 1 at 2.91 and 1 at 2.96 Å)", "Fe2": "7 Rh at 2.58 to 2.62 Å, 1 Pt at 2.61 Å and 5 Fe at 2.89 to 3.04 Å", "Rh1": "8 Fe (4 at 2.60 and 4 at 2.61 Å), 2 Rh at 2.90 Å and 2 Pt at 2.93 Å", "Rh2": "8 Fe (2 at 2.58, 2 at 2.59 and 4 at 2.61 Å) and 5 Rh at 2.90 to 3.04 Å", "Rh3": "8 Fe at 2.58 to 2.63 Å, 1 Pt at 2.90 Å and 4 Rh (2 at 2.93 and 2 at 3.01 Å)", "Pt": "8 Fe at 2.61 Å and 4 Rh (2 at 2.90 and 2 at 2.93 Å)"}, "lowest_mixture_of_other_formulas": [{"formula": "FeRh", "space_group": "Pm-3m", "share_of_atoms": 0.833, "formation_energy_eV_per_atom": -0.235, "structure_is_from": "the Materials Project"}, {"formula": "FePt", "space_group": "P4/mmm", "share_of_atoms": 0.167, "formation_energy_eV_per_atom": -0.341, "structure_is_from": "the Materials Project"}], "energy_above_that_mixture_meV_per_atom": 31}, "structure": {"cell": {"a": 4.306, "b": 5.869, "c": 6.648, "beta": 104.88}, "sites": [["Fe", "2i", 0, 0.248, 0], ["Fe", "4o", 0.3175, 0.2487, 0.6658], ["Rh", "1d", 0.5, 0, 0], ["Rh", "2m", 0.181, 0, 0.3354], ["Rh", "2n", 0.1854, 0.5, 0.3363], ["Pt", "1e", 0.5, 0.5, 0]], "relaxed_in": "r²SCAN", "before_relaxation": {"source": "a calculated one from the Alexandria database", "space_group": "P2/m", "cell": {"a": 4.512, "b": 5.49, "c": 6.544, "beta": 94.21}, "sites": [["Fe", "2i", 0, 0.2485, 0], ["Fe", "4o", 0.3343, 0.2482, 0.6643], ["Rh", "1d", 0.5, 0, 0], ["Rh", "2m", 0.1632, 0, 0.3324], ["Rh", "2n", 0.166, 0.5, 0.3342], ["Pt", "1e", 0.5, 0.5, 0]]}}, "run_times": {"relaxation_and_ground_state": ["The learned potential PET-OMat, first guess at the structure, which DFT may not use (12 atoms): 7 s on 4 vCPUs (AMD EPYC).", "r²SCAN single point, 2 runs (12 atoms): 15 s (200 k-points, light settings) and 18 s (60 k-points, spin-polarised) on 4 vCPUs.", "r²SCAN single point, 49 runs (spin-polarised): from 8 s (12 atoms, 192 k-points, light settings) to 98 s (24 atoms, 288 k-points) on 16 vCPUs, summing to 17 min.", "r²SCAN relaxation, 8 runs (spin-polarised): from 27 s (12 atoms, 270 k-points, 5 steps) to 93 s (24 atoms, 144 k-points, 6 steps) on 16 vCPUs, summing to 8.1 min.", "r²SCAN single point with band energies, 2 runs (12 atoms, 576 k-points, bands at 189 k-points, spin-polarised): 46 to 52 s each on 16 vCPUs.", "r²SCAN single point with density of states (12 atoms, 126 k-points, 1,008-point k-mesh for the density of states, spin-polarised): 26 s on 16 vCPUs (Intel Xeon).", "r²SCAN+SOC single point with density of states (12 atoms, 126 k-points, 1,008-point k-mesh for the density of states): 77 s on 16 vCPUs (AMD EPYC).", "Together these used 7.6 vCPU-hours."]}}